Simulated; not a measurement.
{"title": "N₂H₄(g) → N₂H₃* + H*, at two bonded surface atoms (bare In and bare N) on InN(11-20)", "sort": "dissociative adsorption", "process": "epitaxy on InN from the vapour, or its doping, pretreatment or contamination", "equation": "N₂H₄(g) → N₂H₃* + H*", "surface": "InN(11-20): the unreconstructed a-plane. It is clean. The site is two bonded surface atoms (In and N), which are bare. In the equation, * marks a group on the surface.", "molecules": ["hydrazine"], "series": [{"series": "dissociative adsorption, as the crystal changes (reaction: N₂H₄(g) → N₂H₃* + H*; face: (11-20); cover of the other sites: none; site: two bonded surface atoms)", "what_changes": "the crystal", "here": "InN, at two bonded surface atoms (bare In and bare N)"}, {"series": "dissociative adsorption, as the reaction changes (crystal: InN; face: (11-20); cover of the other sites: none; at two bonded surface atoms (bare In and bare N))", "what_changes": "the reaction", "here": "N₂H₄(g) → N₂H₃* + H*"}, {"series": "dissociative adsorption, as the face changes (reaction: N₂H₄(g) → N₂H₃* + H*; crystal: InN; cover of the other sites: none)", "what_changes": "the face", "here": "(11-20), at two bonded surface atoms (bare In and bare N)"}], "method": {"slab": "The slab has 5 atomic layers, and was built at the bulk's r²SCAN+rVV10 lattice constants. Its lowest layer is held, as is the underside's ending of H. The top's reconstruction and cover were chosen, and weren't tested against others. For this record DFT relaxed all but the 32 held atoms of the slab's 96 (In₄₀N₄₀H₁₆), in a periodic cell of 12.25 by 11.41 Å at 90° (1.40 nm²) that is 25 Å high.", "dft": "Plane-wave PAW DFT in our DFT code, with a cutoff of 510 eV (around which the plane waves fade out), a 2×2 mesh of k-points shifted from Γ by 0.5 and 0.5 of a step, Gaussian smearing of 0.02 eV and a dipole correction. Each gas is one molecule in a box, at the same cutoff. Structures were converged on r²SCAN+rVV10's own forces, to 0.03 eV/Å unless a doubt says otherwise, by our optimiser, in which a learned potential only chooses the next point. Each energy is then a single point with a search for lower electronic states, magnetic ones included. The values in HSE06-D3(BJ), rev-vdW-DF2, RPBE and ωB97M-V are such single points on r²SCAN+rVV10's structures, and not those methods' own minima or saddles. RPBE has no dispersion term, so can put a state that dispersion binds, as it does a large adsorbed molecule, far too high.", "search": "Paths were searched with the potential PET-MAD (PET-MAD-S 1.6, learned from r²SCAN without spin), with D3(BJ) added. From 2 choices of reacting atoms it relaxed 103 poses with the bonds half made, tried to climb from 18 of them to saddles, and drove the bonds from 10 other starts, and found 15 paths, repeats included. The choices were of these sorts: N₂H₃ goes to the In atom and H to the N atom; N₂H₃ goes to the N atom and H to the In atom. 3 of the lowest paths were then tried in DFT. The record gives one that runs downhill from the gas if there is one, and otherwise the lowest, preferring those without side reactions. Each saddle has a negative curvature in DFT, and was followed down on both sides. A lower path, or another reaction altogether, may exist. Any barrier between the gas and the path's start wasn't searched for in DFT.", "zero_point_terms": "They are harmonic, from the vibrations of 12 atoms at and around the reacting bonds, with all the others held. Each is for r²SCAN+rVV10's own states, and needn't suit a method whose value is between others.", "warnings": "The optimiser's points go through the program's interface for dynamics, which can warn of a trajectory's energy whenever the search jumps to an unrelated structure. A real change of electronic state at a given structure shows against its single point, and is then listed as a doubt."}, "known_errors": ["This sort of step missed our check against measurements. Against 3 measured activation energies of hydrides' and HCl's sticking on Si(001) and Ge(001), with zero-point terms added and the lowest of our mechanisms for each, r²SCAN+rVV10 was off by 0.33 eV on average (98% of their mean size), and too low in each. On the same structures the error was 0.26 eV (77%) in HSE06-D3(BJ), 0.21 eV (62%) in rev-vdW-DF2, 0.19 eV (57%) in RPBE. An apparent activation energy of sticking is only a rough measure of the saddle's energy from the gas.", "In 94 random steps of this kind, a second search with two to four times the tries found a path more than 0.1 eV lower, or one with no barrier, in 6, where barriers averaged 1.0 eV. Six slower ones hadn't ended, and neither search can find a mechanism that wasn't among its routes.", "On our structures, mostly of non-metals, VASP's single points repeated 133 of r²SCAN+rVV10's barriers to 0.008 eV on average (1% of their mean size), and 159 reaction energies to 0.012 eV (1%). A finer k-mesh moved such values by under 0.01 eV on average (under 1%), and by 0.17 eV at most.", "Energies are electronic ones, extrapolated to no smearing, with no zero-point, thermal or entropy terms and no spin–orbit coupling. They hold for this slab and coverage, and the slab's size wasn't varied for this case."], "doubts": ["Some of these results are doubtful; see the notes after them."], "reacting_bonds": {"site_and_mechanism": "N₂H₃ goes to the In atom and H to the N atom", "bonds_to_form": ["N98–In10", "H99–N7"], "bonds_to_break": ["N98–H99"]}, "outcome": "Two saddles were found on the path.", "values": [{"quantity": "barrier", "definition": "The energy of saddle 2 less that of the adsorbed complex. It's the path's largest rise from a minimum to a later saddle. The path itself starts 0.42 eV above the latter, and no barrier between those two was calculated. In ωB97M-V, another of the path's saddles or minima gives a larger value, which is the one given.", "eV": {"r²SCAN+rVV10": 1.17, "HSE06-D3(BJ)": 1.16, "rev-vdW-DF2": 1.13, "RPBE": 0.86, "ωB97M-V": 1.15}, "agreement": "The slab's 4 methods with dispersion span 0.04 eV, or 3% of r²SCAN+rVV10's value.", "zero_point_term_to_add_eV": {"r²SCAN+rVV10": -0.03}}, {"quantity": "saddle's energy from the gas", "definition": "The energy of saddle 2 less that of the reactants apart. It's negative where the saddle lies below the gas's level.", "eV": {"r²SCAN+rVV10": -0.89, "HSE06-D3(BJ)": -0.83, "rev-vdW-DF2": -0.72, "RPBE": -0.2, "ωB97M-V": -0.87}, "agreement": "The slab's 4 methods with dispersion agree on the sign, and span 0.17 eV, or 19% of r²SCAN+rVV10's value. RPBE, without dispersion, has the same sign as r²SCAN+rVV10.", "zero_point_term_to_add_eV": {"r²SCAN+rVV10": 0.02}}, {"quantity": "reverse barrier", "definition": "The energy of saddle 1 less that of intermediate 1. It's the largest such rise on the way back from the path's end.", "eV": {"r²SCAN+rVV10": 0.59, "HSE06-D3(BJ)": 0.62, "rev-vdW-DF2": 0.52, "RPBE": 0.57, "ωB97M-V": 0.79}, "agreement": "The slab's 4 methods with dispersion span 0.27 eV, or 46% of r²SCAN+rVV10's value.", "zero_point_term_to_add_eV": {"r²SCAN+rVV10": -0.12}}, {"quantity": "adsorption energy", "definition": "The energy of the adsorbed complex less that of the reactants apart. It's negative where the gas binds, before it reacts. Only places near the reacting sites were searched.", "eV": {"r²SCAN+rVV10": -2.06, "HSE06-D3(BJ)": -1.99, "rev-vdW-DF2": -1.85, "RPBE": -1.05, "ωB97M-V": -1.98}, "agreement": "The slab's 4 methods with dispersion agree on the sign, and span 0.21 eV, or 10% of r²SCAN+rVV10's value. RPBE, without dispersion, has the same sign as r²SCAN+rVV10.", "zero_point_term_to_add_eV": {"r²SCAN+rVV10": 0.05}}, {"quantity": "reaction energy", "definition": "The energy of the path's end less that of the reactants apart. It's negative where the step releases energy. The product is the minimum in which this path ends, and may not be the lowest.", "eV": {"r²SCAN+rVV10": -1.33, "HSE06-D3(BJ)": -1.27, "rev-vdW-DF2": -1.11, "RPBE": -0.56, "ωB97M-V": -1.36}, "agreement": "The slab's 4 methods with dispersion agree on the sign, and span 0.25 eV, or 19% of r²SCAN+rVV10's value. RPBE, without dispersion, has the same sign as r²SCAN+rVV10.", "zero_point_term_to_add_eV": {"r²SCAN+rVV10": 0.02}}, {"quantity": "reaction energy to the lowest product found", "definition": "The same equation's energy, to the lowest product of a separate search over sites and conformers, which a learned potential proposed and DFT relaxed. No path to that product was calculated. This case's series take this value. Its route or site, before it relaxed: N₂H₃ goes to the In atom and H to the N atom. In it N7 is bonded to H99, In5, In25 and In10; In10 is bonded to N12, N98, N24 and N7; N98 is bonded to H100, N97 and In10; H99 is bonded to N7. It's also held by In6–N97.", "eV": {"r²SCAN+rVV10": -2.19, "HSE06-D3(BJ)": -2.13, "rev-vdW-DF2": -1.96, "RPBE": -1.19}, "agreement": "The slab's 3 methods with dispersion agree on the sign, and span 0.23 eV, or 11% of r²SCAN+rVV10's value. RPBE, without dispersion, has the same sign as r²SCAN+rVV10."}], "rate_constants": {"about": "log₁₀ of rates in s⁻¹ over one saddle at one site, by harmonic transition-state theory. Each takes its method's energies, and r²SCAN+rVV10's quantum vibrations of the atoms that the zero-point terms cover, with those under 50 cm⁻¹ raised to that. The spread is that of the methods with dispersion. It isn't the whole error, since tunnelling, other paths, anharmonic motion and the other atoms' entropy are left out. None is given where a barrier is too low for the theory, or from a molecule that the method binds by under 3kT. They haven't been checked against measurements, and aren't rates of growth or etching.", "tables": [{"of": "From the gas over saddle 2. It's for a free site and an ideal gas at 1 Torr, and holds while adsorbed molecules mostly desorb again. None is given where they would mostly fill the site.", "rates": [{"celsius": 700, "log10_per_second": {"r²SCAN+rVV10": null, "HSE06-D3(BJ)": null, "rev-vdW-DF2": 4.8, "RPBE": 2.1, "ωB97M-V": null}}]}, {"of": "From the adsorbed complex over saddle 2. The molecule can desorb instead, so this doesn't rank gases by how readily they react. In ωB97M-V another saddle or minimum gives a larger rise, so there the step is probably slower.", "rates": [{"celsius": 400, "log10_per_second": {"r²SCAN+rVV10": 4.7, "HSE06-D3(BJ)": 4.8, "rev-vdW-DF2": 5.0, "RPBE": 7.1, "ωB97M-V": 5.2}, "spread_in_decades": 0.5}, {"celsius": 550, "log10_per_second": {"r²SCAN+rVV10": 6.4, "HSE06-D3(BJ)": 6.4, "rev-vdW-DF2": 6.6, "RPBE": 8.3, "ωB97M-V": 6.7}, "spread_in_decades": 0.3}, {"celsius": 700, "log10_per_second": {"r²SCAN+rVV10": 7.5, "HSE06-D3(BJ)": 7.5, "rev-vdW-DF2": 7.7, "RPBE": 9.1, "ωB97M-V": 7.8}, "spread_in_decades": 0.3}]}, {"of": "Backwards from intermediate 1 over saddle 1.", "rates": [{"celsius": 400, "log10_per_second": {"r²SCAN+rVV10": 9.1, "HSE06-D3(BJ)": 9.0, "rev-vdW-DF2": 9.7, "RPBE": 9.3, "ωB97M-V": 7.7}, "spread_in_decades": 2.0}, {"celsius": 550, "log10_per_second": {"r²SCAN+rVV10": 9.8, "HSE06-D3(BJ)": 9.7, "rev-vdW-DF2": 10.2, "RPBE": 10.0, "ωB97M-V": 8.6}, "spread_in_decades": 1.6}, {"celsius": 700, "log10_per_second": {"r²SCAN+rVV10": 10.3, "HSE06-D3(BJ)": 10.2, "rev-vdW-DF2": 10.6, "RPBE": 10.4, "ωB97M-V": 9.3}, "spread_in_decades": 1.3}]}]}, "states": {"about": "All of these are r²SCAN+rVV10's, unless a key names another method. An atom's number is its place in the cell, and a bonded neighbour is any atom within about 1.3 times the sum of the covalent radii, which at a saddle can be a mere contact. Energies count from the surface before the step, with any arriving gas far away. An imaginary wavenumber is from DFT's curvature along a direction that the optimiser's model gave, so its size is a lower limit. Stiff vibrations are the harmonic ones above 1300 cm⁻¹, of the atoms around the reacting bonds alone. A slab's gap and edges are those of the whole thin slab at its k-points, surface states and underside included, so they aren't the material's own. Those points omit Γ, so they can overstate even the slab's gap, and serve only to compare states. Where a molecule has no bound empty level, its LUMO is a state of its box. The dipole is the whole cell's, and is positive where its positive end is on top.", "in_order": [{"state": "the surface before the step", "is": "a minimum", "bonded_neighbours_Å": {"N7": "In5 2.06, In10 2.08, In25 2.14", "In10": "N12 2.06, N7 2.08, N24 2.14"}, "bader_charges_e": {"N7": -1.43, "In10": 1.43}, "gap_eV": {"r²SCAN+rVV10": 1.49, "HSE06-D3(BJ)": 2.12}, "band_edges_from_the_vacuum_eV": {"r²SCAN+rVV10": {"highest_filled": -5.57, "lowest_empty": -4.07}, "HSE06-D3(BJ)": {"highest_filled": -5.9, "lowest_empty": -3.78}}, "dipole_e_Å": 0.39}, {"state": "the arriving gas", "is": "a molecule of N₂H₄", "lengths_Å": {"N98–H99": 1.01}, "stiff_vibrations_per_cm": [1306, 1338, 1673, 1688, 3439, 3452, 3548, 3554], "bonded_neighbours_Å": {"N98": "H99 1.01, H100 1.02, N97 1.43", "H99": "N98 1.01"}, "bader_charges_e": {"N98": -0.69, "H99": 0.35}, "homo_lumo_gap_eV": {"r²SCAN+rVV10": 5.76, "HSE06-D3(BJ)": 6.3}}, {"state": "the adsorbed complex", "is": "a minimum off the path, the lowest that was found with the gas whole, which may lie at another site", "energy_eV": -2.06, "lengths_Å": {"N98–H99": 1.02, "N98–In10": 2.45, "N97–In6": 2.47}, "stiff_vibrations_per_cm": [1402, 1430, 1587, 1677, 2499, 2646, 3479, 3503], "bonded_neighbours_Å": {"In6": "N8 2.10, N3 2.11, N20 2.16, N97 2.47", "In10": "N12 2.10, N7 2.11, N24 2.16, N98 2.45", "N97": "H101 1.02, H102 1.07, N98 1.46, In6 2.47", "N98": "H99 1.02, H100 1.06, N97 1.46, In10 2.45", "H99": "N98 1.02"}, "bader_charges_e": {"In6": 1.52, "In10": 1.53, "N97": -0.81, "N98": -0.81, "H99": 0.37, "sum over the atoms from the gas": 0.08}, "gap_eV": {"r²SCAN+rVV10": 1.49, "HSE06-D3(BJ)": 2.13}, "dipole_e_Å": 0.96, "other_bonds_since_the_reactants": "In6–N97 formed"}, {"state": "the path's start", "is": "a minimum", "energy_eV": -1.64, "lengths_Å": {"N98–In10": 4.58, "H99–N7": 1.92, "N98–H99": 1.03}, "other_bonds_since_the_reactants": "In9–N97 formed"}, {"state": "saddle 1", "is": "a saddle", "energy_eV": -1.38, "lengths_Å": {"N98–In10": 4.3, "H99–N7": 1.3, "N98–H99": 1.29}, "angles_deg": {"H99–N98–In10": 20, "N98–H99–N7": 147}, "imaginary_wavenumber_per_cm": 1215, "stiff_vibrations_per_cm": [1342, 1401, 1532, 1586, 1650, 2678, 3453, 3483], "bonded_neighbours_Å": {"N7": "H99 1.30, In10 2.07, In25 2.14, In5 2.15", "In10": "N12 2.06, N7 2.07, N24 2.12", "N98": "H100 1.02, H99 1.29, N97 1.46, In5 2.42", "H99": "N98 1.29, N7 1.30"}, "bader_charges_e": {"N7": -1.52, "In10": 1.44, "N98": -0.83, "H99": 0.49, "sum over the atoms from the gas": 0.03}, "gap_eV": {"r²SCAN+rVV10": 1.47, "HSE06-D3(BJ)": 2.12}, "dipole_e_Å": 0.86, "other_bonds_since_the_reactants": "In5–N98 and In9–N97 formed"}, {"state": "intermediate 1", "is": "a minimum", "energy_eV": -1.97, "lengths_Å": {"N98–In10": 4.66, "H99–N7": 1.02, "N98–H99": 2.42}, "stiff_vibrations_per_cm": [1394, 1427, 1611, 2833, 3411, 3420, 3436], "bonded_neighbours_Å": {"N7": "H99 1.02, In10 2.09, In25 2.15, In5 2.18", "In10": "N12 2.05, N7 2.09, N24 2.09", "N98": "H100 1.02, N97 1.48, In5 2.17", "H99": "N7 1.02"}, "bader_charges_e": {"N7": -1.42, "In10": 1.46, "N98": -0.82, "H99": 0.37, "sum over the atoms from the gas": -0.17}, "gap_eV": {"r²SCAN+rVV10": 1.39, "HSE06-D3(BJ)": 2.08}, "dipole_e_Å": 0.63, "other_bonds_since_the_reactants": "In5–N98 and In9–N97 formed"}, {"state": "saddle 2", "is": "a saddle", "energy_eV": -0.89, "lengths_Å": {"N98–In10": 3.04, "H99–N7": 1.03, "N98–H99": 2.41}, "angles_deg": {"H99–N98–In10": 55, "N98–H99–N7": 97}, "imaginary_wavenumber_per_cm": 94, "stiff_vibrations_per_cm": [1344, 1648, 3328, 3390, 3411, 3486], "bonded_neighbours_Å": {"N7": "H99 1.03, In25 2.09, In10 2.11, In5 2.18", "In10": "N12 2.08, N7 2.11, N24 2.14", "N98": "H100 1.02, N97 1.45, In5 2.17", "H99": "N7 1.03"}, "bader_charges_e": {"N7": -1.44, "In10": 1.5, "N98": -0.83, "H99": 0.38, "sum over the atoms from the gas": -0.15}, "gap_eV": {"r²SCAN+rVV10": 1.39, "HSE06-D3(BJ)": 2.04}, "dipole_e_Å": 0.71, "other_bonds_since_the_reactants": "In5–N98 formed"}, {"state": "the path's end", "is": "a minimum", "energy_eV": -1.33, "lengths_Å": {"N98–In10": 2.15, "H99–N7": 1.02, "N98–H99": 2.68}, "stiff_vibrations_per_cm": [1337, 1653, 3409, 3422, 3428, 3496], "bonded_neighbours_Å": {"N7": "H99 1.02, In25 2.10, In5 2.11, In10 2.24", "In10": "N12 2.09, N98 2.15, N24 2.18, N7 2.24", "N98": "H100 1.02, N97 1.45, In10 2.15, In5 2.68", "H99": "N7 1.02"}, "bader_charges_e": {"N7": -1.41, "In10": 1.57, "N98": -0.84, "H99": 0.36, "sum over the atoms from the gas": -0.18}, "gap_eV": {"r²SCAN+rVV10": 1.43, "HSE06-D3(BJ)": 2.08}, "dipole_e_Å": 0.74, "other_bonds_since_the_reactants": "In5–N98 formed"}]}, "structures": {"about": "Positions in Å of the reacting groups and the atoms that hold them, with the vacuum along +z. The slab is periodic in its plane, so two bonded atoms may be printed a cell apart. The minima and saddles are r²SCAN+rVV10's.", "the path's start": "In5 5.17 3.06 14.40; N7 5.14 5.15 14.49; In9 1.00 5.78 14.48; In10 7.04 5.92 14.29; N12 7.22 7.96 14.57; N24 8.21 5.06 12.74; In25 4.09 5.76 12.74; N97 1.96 4.24 16.05; N98 3.37 3.96 16.21; H99 3.92 4.79 15.93; H100 3.56 3.72 17.18; H101 1.53 3.36 15.64; H102 1.53 4.43 16.96", "saddle 1": "In5 5.09 2.99 14.46; N7 5.14 5.14 14.44; In9 1.05 5.76 14.51; In10 7.05 5.93 14.30; N12 7.21 7.97 14.57; N24 8.21 5.06 12.76; In25 4.08 5.77 12.70; N97 2.15 4.24 15.98; N98 3.59 4.04 16.04; H99 4.31 4.91 15.42; H100 3.85 3.89 17.01; H101 1.71 3.35 15.61; H102 1.80 4.40 16.92", "saddle 2": "In5 5.32 2.98 14.61; N7 5.02 5.11 14.26; In9 0.81 5.88 14.31; In10 7.01 5.77 14.45; N12 7.18 7.84 14.59; N24 8.13 5.03 12.79; In25 3.97 5.81 12.59; N97 4.88 4.66 17.20; N98 5.87 3.86 16.52; H99 4.58 5.36 15.15; H100 6.36 3.24 17.17; H101 4.27 4.07 17.77; H102 5.36 5.29 17.85", "the path's end": "In5 5.44 3.06 14.49; N7 5.01 5.12 14.34; In9 0.79 5.89 14.30; In10 7.13 5.78 14.59; N12 7.20 7.87 14.56; N24 8.11 5.03 12.80; In25 3.98 5.80 12.63; N97 6.25 5.25 17.30; N98 6.89 4.46 16.27; H99 4.62 5.43 15.23; H100 7.68 3.92 16.64; H101 5.84 4.62 17.98; H102 6.93 5.81 17.81"}, "notes_on_the_results": {"doubts": ["The path's start lies 0.42 eV above the adsorbed complex. No path up to it was converged, so a higher saddle may lie there. Or a much easier way may start from that complex."]}, "run_times": ["relaxations with the learned potential PET-MAD and D3(BJ) (96 atoms): 22 s on 8 vCPUs (Intel Xeon).", "search for the step's paths with the learned potential PET-MAD and D3(BJ) (102 atoms): 2,890 s on 16 vCPUs (AMD EPYC).", "r²SCAN+rVV10 relaxation in our DFT code, with the learned potential PET-MAD choosing the steps, 5 runs (96 to 102 atoms): 63 to 148 s each on 16 vCPUs (AMD EPYC, Intel Xeon).", "r²SCAN+rVV10 single point in our DFT code, with a search for lower electronic states, 10 runs (96 to 102 atoms): 99 to 195 s each on 16 vCPUs (AMD EPYC, AMD EPYC 9755, Intel Xeon, Intel Xeon 6975P-C).", "r²SCAN+rVV10 relaxation of a molecule in our DFT code, with the learned potential PET-MAD choosing the steps (6 atoms): 17 s on 8 vCPUs (AMD EPYC).", "r²SCAN+rVV10 single point of a molecule in our DFT code, with a search for lower electronic states (6 atoms): 16 s on 8 vCPUs (AMD EPYC).", "r²SCAN+rVV10 search for saddles and their ends in our DFT code, with the learned potential PET-MAD choosing the steps (102 atoms): 1,880 s on 16 vCPUs (AMD EPYC).", "rev-vdW-DF2 single point of a molecule in our DFT code, with a search for lower electronic states (6 atoms): 9 s on 8 vCPUs (AMD EPYC).", "RPBE single point of a molecule in our DFT code, with a search for lower electronic states (6 atoms): 6 s on 8 vCPUs (AMD EPYC).", "HSE06-D3(BJ) single point of a molecule in our DFT code, with a search for lower electronic states (6 atoms): 14 s on 8 vCPUs (AMD EPYC).", "ωB97M-V single point of a molecule in our DFT code, with a search for lower electronic states (6 atoms): 33 s on 8 vCPUs (AMD EPYC).", "rev-vdW-DF2 single point in our DFT code, with a search for lower electronic states, 3 runs (96 to 102 atoms): 65 to 205 s each on 16 vCPUs (AMD EPYC, Intel Xeon).", "RPBE single point in our DFT code, with a search for lower electronic states, 3 runs (96 to 102 atoms): 64 to 149 s each on 16 vCPUs (AMD EPYC).", "HSE06-D3(BJ) single point in our DFT code, with a search for lower electronic states (96 atoms): 626 s on 16 vCPUs (AMD EPYC).", "ωB97M-V single point in our DFT code, with a search for lower electronic states (96 atoms): 2,479 s on 16 vCPUs (AMD EPYC).", "rev-vdW-DF2 single points on 4 structures in our DFT code, with a search for lower electronic states (102 atoms): 365 s on 16 vCPUs (AMD EPYC).", "RPBE single points on 4 structures in our DFT code, with a search for lower electronic states (102 atoms): 373 s on 16 vCPUs (Intel Xeon).", "HSE06-D3(BJ) single points on 4 structures in our DFT code, with a search for lower electronic states (102 atoms): 83 s on one H100.", "ωB97M-V single points on 4 structures in our DFT code, with a search for lower electronic states (102 atoms): 239 s on one H100.", "r²SCAN+rVV10 force constants by finite differences in our DFT code, 6 runs (96 to 102 atoms): 477 to 2,168 s each on 16 vCPUs (AMD EPYC, Intel Xeon).", "r²SCAN+rVV10 force constants by finite differences in our DFT code (6 atoms): 58 s on 8 vCPUs (AMD EPYC).", "HSE06-D3(BJ) single point in our DFT code, with a search for lower electronic states, 2 runs (102 atoms): 23 s each on one H100.", "ωB97M-V single point in our DFT code, with a search for lower electronic states (102 atoms): 58 s on one H100.", "search for the lowest product with the learned potential PET-MAD and D3(BJ) (102 atoms): 248 s on 16 vCPUs (Intel Xeon)."]}